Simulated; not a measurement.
{"formula": "AgVF6", "space_group": "R-3", "property": "band gap", "method": {"name": "HSE06, without phonons or spin–orbit coupling, but for the values that name the coupling", "program": "dft", "known_error": "In our tests on nine compounds of Cu with an early transition metal, HSE06 was usually too wide, by 0.3 eV on average, and in two such oxides of Ag it was within 0.25."}, "notes": ["Coordinates of k are in the reciprocal axes of the conventional cell."], "structure": {"cell": {"a": 5.138, "c": 14.58}, "sites": [["Ag", "3a", 0, 0, 0], ["V", "3b", 0, 0, 0.5], ["F", "18f", -0.0188, 0.2741, 0.5712]], "relaxed_in": "r²SCAN", "starting_structure": "a calculated one from the Alexandria database"}, "values": {"band_gap_eV": 2.21, "gap_type": "direct", "valence_top_at": "zone-boundary point k = (0.5, 0, 0.5)", "conduction_bottom_at": "zone-boundary point k = (0.5, 0, 0.5)", "least_direct_gap_eV": 2.21, "band_gap_with_spin_orbit_eV": 2.16}, "ground_state": {"method": "r²SCAN", "program": "dft", "energy_above_hull_meV_per_atom": 0, "band_gap_eV": 1.2, "magnetic_order": "none"}, "notes_on_the_results": {"notes": ["The gap with spin–orbit coupling is HSE06's, less the 0.05 eV that the coupling takes from the gap in r²SCAN on this structure."]}, "run_times": {"this_property": ["HSE06 single point with band energies (8 atoms, 196 k-points, bands at 3 k-points): 14 s on 16 vCPUs (AMD EPYC).", "r²SCAN+SOC single point with band energies (8 atoms, 98 k-points, with a search for the band edges over many further k-points): 11 s on 16 vCPUs (Intel Xeon).", "Together these used 6.7 vCPU-minutes.", "Of these, the runs added for a study of the band edges with spin–orbit coupling (methods run: r²SCAN+SOC) used 2.9 vCPU-minutes.", "A calculation may also rest on runs that weren't added for it."]}}